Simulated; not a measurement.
{"formula": "Ca2PbCuF8", "space_group": "P-1", "property": "band gap", "method": {"name": "HSE06, without phonons or spin–orbit coupling, but for the values that name the coupling", "program": "dft", "known_error": "In our tests on 44 magnetic insulators of 3d metals, HSE06 missed the measured gap, mostly an edge of absorption, by 0.7 eV on average, and was usually too wide."}, "notes": ["The least direct gap is taken within one spin.", "Excitations within a partly filled d shell can absorb light far below this gap.", "That is with the moments along c, and is only an estimate, since a magnet's band edges may be other states in the two methods.", "Coordinates of k are in the reciprocal axes of the conventional cell.", "The remaining notes are on the crystal's structure and ground state.", "r²SCAN can choose the wrong magnetic order, or give one to a crystal that really has none."], "caution": "The crystal's structure or ground state is in some doubt; see the notes after the results.", "structure": {"cell": {"a": 3.985, "b": 5.534, "c": 7.78, "alpha": 84.56, "beta": 88.69, "gamma": 84.61}, "sites": [["Ca", "2i", 0.4879, 0.4802, 0.2608], ["Pb", "1a", 0, 0, 0], ["Cu", "1b", 0, 0, 0.5], ["F", "2i", 0.0371, 0.3269, 0.7576], ["F", "2i", 0.0647, 0.1835, 0.288], ["F", "2i", 0.3928, 0.764, 0.4801], ["F", "2i", 0.5097, 0.7304, 0.9831]], "relaxed_in": "r²SCAN", "starting_structure": "a calculated one from the Alexandria database"}, "values": {"band_gap_eV": 3.94, "gap_type": "between opposite spins", "valence_top_at": "zone-boundary point k = (0.5, 0.5, 0)", "conduction_bottom_at": "zone-boundary point k = (0, 0, 0.5)", "least_direct_gap_eV": 4.03, "least_direct_gap_at": "zone-boundary point k = (0.5, 0.5, 0.5)", "band_gap_with_spin_orbit_eV": 3.91, "sizes_of_the_largest_moments_within_atomic_spheres_μB": {"Cu": 0.81}}, "ground_state": {"method": "r²SCAN", "program": "dft", "energy_above_hull_meV_per_atom": 64, "band_gap_eV": 1.91, "band_gap_with_spin_orbit_eV": 1.88, "magnetic_order": "ferromagnetic", "kind_of_order_is_decided_in_this_method": false}, "notes_on_the_results": {"notes": ["The valence top is in the majority spin, and the conduction bottom in the other.", "The gap with spin–orbit coupling is HSE06's, less the 0.03 eV that the coupling takes from the gap in r²SCAN on this structure.", "The remaining notes are on the crystal's structure and ground state.", "The magnetic order is undecided, since the lowest states are too close to rank with confidence.", "The gap depends on the order: in r²SCAN and on the same k-points, another state, with opposed spins and no net moment, has a gap that is 0.05 eV wider."]}, "run_times": {"this_property": ["HSE06 single point with band energies (12 atoms, 48 k-points, bands at 5 k-points, spin-polarised): 20 s on 16 vCPUs (AMD EPYC)."]}}